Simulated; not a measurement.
{"formula": "ScMn11B", "space_group": "P1", "property": "Bader charges", "method": {"name": "r²SCAN, with Bader's analysis of the density", "program": "our DFT code", "known_error": "In our tests on over 100 crystals, our DFT code's and VASP's mean charges of an element differed by 0.01 e in the median, and by about 0.3 e at most, in perchlorates, where our DFT code's match a calculation with all the electrons."}, "notes": ["Sites are numbered by element in the order of the structure's list, and are given only where an element's atoms differ by 0.05 e or more.", "A Bader charge is not an oxidation state: in a salt it's usually smaller, and in an alloy it also counts how the atoms share the space.", "Our own script averages the atoms' charges, and gives any maximum of the density on a bond between two like atoms of a non-metal or metalloid to those atoms.", "Electrons between the atoms, as in an electride, count as an atom's unless the density has a maximum there.", "The remaining notes are on the crystal's structure and ground state.", "A non-collinear magnetic order, of which none was calculated, may be lower.", "r²SCAN can give a metal moments that are too large, or that the real one lacks, and can choose the wrong order.", "r²SCAN's large moments on Mn made several metals' volumes over 5% too large in our tests."], "structure": {"cell": {"a": 4.837, "b": 6.442, "c": 6.624, "alpha": 84.06, "beta": 68.61, "gamma": 71.34}, "sites": [["Sc", "1a", 0, 0, 0], ["Mn", "1a", 0.0017, 0.6556, 0.3664], ["Mn", "1a", 0.0097, 0.3741, 0.6641], ["Mn", "1a", 0.0096, 0.4982, 0.0267], ["Mn", "1a", 0.0144, 0, 0.5263], ["Mn", "1a", 0.3168, 0.2145, 0.2168], ["Mn", "1a", 0.3528, 0.6355, 0.6549], ["Mn", "1a", 0.4922, 0.0036, 0.5284], ["Mn", "1a", 0.499, 0.7731, 0.2168], ["Mn", "1a", 0.5341, 0.2373, 0.7948], ["Mn", "1a", 0.6618, 0.3463, 0.3603], ["Mn", "1a", 0.6946, 0.7756, 0.8073], ["B", "1a", 0.5259, 0.4832, 0.0249]], "relaxed_in": "r²SCAN", "starting_structure": "a calculated one from the Alexandria database"}, "values": {"mean_charges_e": {"Sc": 1.56, "Mn": -0.04, "B": -1.16}, "charges_of_unlike_sites_e": {"Mn1": 0.11, "Mn2": 0.12, "Mn3": -0.1, "Mn4": -0.29, "Mn5": -0.02, "Mn6": 0.08, "Mn7": -0.26, "Mn8": -0.02, "Mn9": -0.11, "Mn10": 0.15, "Mn11": -0.06}, "mean_basin_volumes_Å3": {"Sc": 11.8, "Mn": 14.3, "B": 13.1}}, "ground_state": {"method": "r²SCAN", "program": "our DFT code", "energy_above_hull_meV_per_atom": 128, "magnetic_order": "antiferromagnetic"}, "notes_on_the_results": {"notes": ["The remaining notes are on the crystal's structure and ground state.", "The crystal's relaxation began in space group C2/m with 13 atoms in the primitive cell, and didn't keep that symmetry."]}, "run_times": {"this_property": ["Our DFT code, r²SCAN single point with Bader charges (26 atoms, 280 k-points, spin-polarised): 20 min on 16 vCPUs (Intel Xeon)."]}}